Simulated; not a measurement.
{"formula": "Pd2Cu5Au2", "space_group": "C2/m", "property": "Bader charges", "method": {"name": "r²SCAN, with Bader's analysis of the density", "program": "our DFT code", "known_error": "In our tests on over 100 crystals, our DFT code's and VASP's mean charges of an element differed by 0.01 e in the median, and by about 0.3 e at most, in perchlorates, where our DFT code's match a calculation with all the electrons."}, "notes": ["Sites are numbered by element in the order of the structure's list, and are given only where an element's atoms differ by 0.05 e or more.", "A Bader charge is not an oxidation state: in a salt it's usually smaller, and in an alloy it also counts how the atoms share the space.", "Our own script averages the atoms' charges, and gives any maximum of the density on a bond between two like atoms of a non-metal or metalloid to those atoms.", "Electrons between the atoms, as in an electride, count as an atom's unless the density has a maximum there.", "The values leave out spin–orbit coupling."], "structure": {"cell": {"a": 10.776, "b": 2.814, "c": 8.399, "beta": 105.53}, "sites": [["Pd", "4i", 0.3207, 0, 0.7795], ["Cu", "2a", 0, 0, 0], ["Cu", "4i", 0.3309, 0, 0.4558], ["Cu", "4i", 0.333, 0, 0.0934], ["Au", "4i", 0.0108, 0, 0.6762]], "relaxed_in": "r²SCAN", "starting_structure": "a calculated one from the Alexandria database"}, "values": {"mean_charges_e": {"Pd": -0.24, "Cu": 0.22, "Au": -0.32}, "charges_of_unlike_sites_e": {"Cu1": 0.2, "Cu2": 0.26, "Cu3": 0.2}, "mean_basin_volumes_Å3": {"Pd": 15.7, "Cu": 11.2, "Au": 17.5}}, "ground_state": {"method": "r²SCAN", "program": "our DFT code", "energy_above_hull_meV_per_atom": 48, "magnetic_order": "none"}, "run_times": {"this_property": ["Our DFT code, r²SCAN single point with Bader charges (9 atoms, 800 k-points): 27 s on 16 vCPUs (Intel Xeon)."]}}